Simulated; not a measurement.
{"title": "The residual resistivity of TaC (rock salt) with W on sites of Ta, 2.9 for each 100 of all its sites, which is 6% of its Ta sites", "composition, at.%": {"Ta": 47.1, "C": 50.0, "W": 2.9}, "the perfect crystal": "TaC (rock salt), Fm-3m (225)", "series": ["The residual resistivity of TaC (rock salt) with W on sites of Ta", "The residual resistivity of TaC (rock salt) with defects, about 3 for each 100 of all the crystal's sites", "The residual resistivity of carbides with W on sites of the other element, about 3 for each 100 of all the crystal's sites"], "method": "The Kubo–Greenwood formula, summed by our own script on the levels and velocities of plane-wave PAW DFT in VASP 6.6.1, in r²SCAN, PBEsol and LDA, all on structures that PBEsol relaxed at 520 eV on 2×2×2 k-points. Each method has one self-consistent run on each cell, on 8 other inequivalent k-points, at 400 eV, with a Gaussian smearing of 0.1 eV and the PBE PAW datasets C, Ta and W. The runs have no spin, and no moments were tried. A periodic cell conducts perfectly by itself, so each one's conductivity, as a mean over directions, was summed with an added scattering rate η of 0.1 to 0.5 eV (a Lorentzian's half width), and fitted to 1/(ρ + aη) + cη. The result is the cells' mean ρ, and the extrapolation is our own. The atoms are at rest, so it leaves out phonons, as well as grain boundaries, surfaces, spin–orbit coupling and localisation beyond the cell.", "structures found by": "Three supercells of different shapes each had 104 Ta and 104 C sites. In each, 6 random Ta atoms were replaced by W. Each cell was shaken and relaxed on the learned potential PET-MAD, and PBEsol then relaxed its atoms and its cell. The disorder is frozen in, and wasn't annealed. We didn't calculate whether the crystal would hold so much, or would hold it in this form, so a real film may instead have other defects, clusters or a second phase.", "our tests": "We compared about 680 of our results with about 3 defects for each 100 sites, in PBEsol, with the dilute limit by another method and program, which they needn't match exactly. In hosts with ample carriers, about 530 defects with no spin gave a median of 0.99 times that limit, with four fifths between 0.78 and 1.22 times, and all between 0.3 and 2.5. Another 70 weak scatterers, whose limit is under 5 µΩ·cm, gave 0.8 to 2.3 times, and 34 that were run with spin 0.2 to 1.9. In semimetals and other hosts with few carriers, 46 gave 0.1 to 3.3 times. That leaves out the cases that we call unresolved and ten whose guests lay in another place, and no larger amount was compared. The functionals share these errors, so their spread is no bound on them.", "lab check": "This method narrowly passed its lab check on crystals. r²SCAN (or PBEsol, for three with moments) was off by a factor of 1.32 on average, where our limit for passing is 1.35, against the measured residual resistivities of 21 crystals with 2 to 26% of vacancies or solutes. It gave 0.6 to 1.3 times the measured value, but 3.5 times for one nitride whose perfect crystal is unstable. It put in the right order all ten pairs that differ only in amount, and whose measured values differ by over 20%. None had interstitials or exchanged atoms, and none was of NiAl, TiN, Ru, Mo, Rh or Ir.", "results": {"r²SCAN": {"the residual resistivity, in µΩ·cm": 6.9, "the same from each cell alone, µΩ·cm": [5.5, 7.5, 7.8], "the same from η of 0.2 to 0.6 eV, µΩ·cm": 8.2, "the same for the perfect crystal, which should give zero, µΩ·cm": 0.1, "states at the Fermi level, per eV and atom": 0.31, "the perfect crystal's states there": 0.31}, "PBEsol": {"the residual resistivity, in µΩ·cm": 6.5, "the same from each cell alone, µΩ·cm": [4.8, 7.6, 7.2], "the same from η of 0.2 to 0.6 eV, µΩ·cm": 7.6, "the same for the perfect crystal, which should give zero, µΩ·cm": 0.1, "states at the Fermi level, per eV and atom": 0.33, "the perfect crystal's states there": 0.32}, "LDA": {"the residual resistivity, in µΩ·cm": 6.4, "the same from each cell alone, µΩ·cm": [4.8, 7.3, 7.1], "the same from η of 0.2 to 0.6 eV, µΩ·cm": 7.5, "the same for the perfect crystal, which should give zero, µΩ·cm": 0.1, "states at the Fermi level, per eV and atom": 0.33, "the perfect crystal's states there": 0.32}}, "the methods' range, as % of their mean": 8, "the resistivity over the number of defects for each 100 of all the sites, µΩ·cm": {"r²SCAN": 2.4, "PBEsol": 2.3, "LDA": 2.2}, "each element's rough share of the states at the Fermi level within the atoms' spheres, in r²SCAN, %": {"Ta": 77, "C": 15, "W": 8}, "the relaxed cells, in PBEsol": {"density, g/cm³": 14.7, "the perfect crystal's density, g/cm³": 14.6, "swelling over the perfect crystal with as many sites, % by volume (unsure by 0.5 points or more)": -0.4, "the largest principal strain of any cell against the perfect crystal, at equal volumes, % (unsure by up to 2 points)": 0.2, "rms move of the atoms from their sites, Å": 0.01, "shortest and typical distance from an atom of the first element to the nearest of the second, Å": {"W–W": [3.0, 4.75], "W–Ta": [3.06, 3.09], "W–C": [2.14, 2.19], "Ta–Ta": [3.1, 3.12], "Ta–C": [2.19, 2.21], "C–C": [3.07, 3.13]}}, "the first cell": {"vectors, Å": [[6.663, -8.877, 6.658], [-11.08, -6.642, -0.005], [4.438, -6.66, -11.097]], "atoms, Å": [["C", -2.2, -17.74, -4.45], ["C", -2.21, -8.87, -8.88], ["C", 6.67, -15.53, -2.22], ["C", 8.88, -13.31, -2.23], ["C", 0.02, -17.74, -2.23], ["C", 2.24, -11.09, -6.66], ["C", 4.44, -8.87, -6.65], ["C", -4.43, -13.31, -6.66], ["C", 0.01, -15.53, -4.44], ["C", 2.23, -13.31, -4.44], ["C", 4.45, -11.09, -4.44], ["C", -4.42, -15.52, -4.45], ["C", 2.22, -15.53, -2.22], ["C", 4.44, -13.31, -2.22], ["C", 6.66, -11.1, -2.22], ["C", -2.21, -15.52, -2.22], ["C", -4.42, -8.87, -6.66], ["C", 4.46, -15.53, 0.0], ["C", 6.67, -13.33, 0.0], ["C", -2.2, -17.74, -0.01], ["C", -2.21, -11.09, -6.66], ["C", 0.0, -8.87, -6.66], ["C", 2.22, -6.66, -6.65], ["C", -6.65, -11.08, -6.67], ["C", -2.2, -13.31, -4.44], ["C", 0.01, -11.09, -4.44], ["C", 2.22, -8.87, -4.43], ["C", 4.44, -6.66, -4.44], ["C", -4.42, -11.09, -4.45], ["C", 0.02, -13.31, -2.22], ["C", 2.23, -11.09, -2.22], ["C", 4.45, -8.88, -2.22], ["C", -4.42, -13.3, -2.22], ["C", 0.02, -15.52, -0.02], ["C", 2.23, -13.31, 0.0], ["C", 4.44, -11.1, 0.0], ["C", -4.41, -15.53, 0.0], ["C", -4.43, -6.65, -4.44], ["C", 4.45, -13.31, 2.22], ["C", 6.66, -11.1, 2.22], ["C", -2.2, -15.52, 2.22], ["C", -2.2, -8.87, -4.44], ["C", 0.01, -6.66, -4.45], ["C", 2.22, -4.45, -4.44], ["C", -6.64, -8.87, -4.45], ["C", -2.2, -11.09, -2.22], ["C", 0.02, -8.88, -2.23], ["C", 2.22, -6.67, -2.23], ["C", -6.64, -11.09, -2.22], ["C", -2.2, -13.31, 0.0], ["C", 0.01, -11.09, 0.0], ["C", 2.22, -8.87, 0.0], ["C", 4.44, -6.66, 0.01], ["C", -4.42, -11.09, 0.01], ["C", 0.01, -13.31, 2.21], ["C", 2.23, -11.09, 2.21], ["C", 4.45, -8.87, 2.22], ["C", -4.42, -13.3, 2.22], ["C", -6.65, -6.65, -2.22], ["C", 2.22, -13.31, 4.44], ["C", 4.44, -11.08, 4.44], ["C", -4.42, -15.52, 4.44], ["C", -4.42, -8.87, -2.22], ["C", -2.21, -6.65, -2.23], ["C", 0.0, -4.43, -2.22], ["C", -8.86, -8.87, -2.22], ["C", -2.2, -8.87, 0.0], ["C", 0.01, -6.66, -0.01], ["C", 2.22, -4.44, 0.0], ["C", -6.65, -8.86, 0.0], ["C", -2.21, -11.09, 2.22], ["C", 0.01, -8.87, 2.21], ["C", 2.23, -6.65, 2.22], ["C", -6.64, -11.08, 2.23], ["C", -2.21, -13.3, 4.44], ["C", 0.01, -11.09, 4.44], ["C", 2.23, -8.87, 4.44], ["C", 4.46, -6.64, 4.44], ["C", -0.01, -17.76, -6.66], ["C", -6.65, -4.43, 0.0], ["C", 6.67, -17.75, -4.44], ["C", 8.89, -15.53, -4.44], ["C", 0.02, -19.96, -4.45], ["C", -4.43, -6.65, 0.0], ["C", -2.21, -4.43, 0.0], ["C", 0.0, -2.21, 0.0], ["C", -8.86, -6.64, 0.0], ["C", -4.43, -8.87, 2.23], ["C", -2.21, -6.65, 2.22], ["C", 0.01, -4.43, 2.22], ["C", -4.42, -15.51, -8.88], ["C", 2.23, -15.53, -6.66], ["C", 4.45, -13.31, -6.66], ["C", 6.66, -11.09, -6.66], ["C", -2.2, -15.53, -6.66], ["C", 2.23, -17.75, -4.44], ["C", 4.44, -15.53, -4.44], ["C", 6.67, -13.31, -4.44], ["C", -2.22, -13.31, -8.88], ["C", 0.0, -11.09, -8.88], ["C", 2.23, -8.87, -8.87], ["C", 4.44, -6.66, -8.88], ["C", -4.42, -11.09, -8.89], ["C", 0.01, -13.31, -6.66], ["Ta", 6.66, -13.3, -6.66], ["Ta", 2.23, -19.97, -4.44], ["Ta", 4.45, -17.75, -4.44], ["Ta", 6.67, -15.53, -4.46], ["Ta", 8.89, -13.31, -4.46], ["Ta", 0.02, -13.31, -8.88], ["Ta", 2.22, -11.09, -8.88], ["Ta", 4.45, -8.86, -8.87], ["Ta", 0.01, -15.52, -6.66], ["Ta", 2.24, -13.31, -6.65], ["Ta", 4.45, -11.09, -6.66], ["Ta", 0.01, -17.75, -4.45], ["Ta", 2.22, -15.53, -4.44], ["Ta", 4.45, -13.31, -4.44], ["Ta", 6.67, -11.1, -4.44], ["Ta", 0.03, -19.98, -2.22], ["Ta", 2.23, -17.73, -2.22], ["Ta", 4.48, -15.53, -2.21], ["Ta", 6.66, -13.32, -2.22], ["Ta", -2.22, -11.1, -8.88], ["Ta", 0.0, -8.87, -8.87], ["Ta", 2.2, -6.65, -8.87], ["Ta", -4.41, -15.53, -6.67], ["Ta", -2.22, -13.31, -6.67], ["Ta", 0.02, -11.1, -6.66], ["Ta", 2.21, -8.86, -6.67], ["Ta", 4.46, -6.66, -6.67], ["Ta", -2.19, -15.53, -4.45], ["Ta", 0.01, -13.32, -4.43], ["Ta", 2.22, -11.08, -4.43], ["Ta", 4.43, -8.88, -4.44], ["Ta", -2.19, -17.73, -2.22], ["Ta", 2.22, -13.33, -2.22], ["Ta", 4.43, -11.09, -2.22], ["Ta", 0.02, -17.74, -0.01], ["Ta", 2.22, -15.53, -0.01], ["Ta", 4.46, -13.32, 0.0], ["Ta", 6.66, -11.09, 0.0], ["Ta", -4.43, -11.09, -6.67], ["Ta", -2.2, -8.87, -6.66], ["Ta", 2.21, -4.45, -6.66], ["Ta", -4.42, -13.3, -4.43], ["Ta", -2.2, -11.09, -4.44], ["Ta", 0.01, -8.87, -4.45], ["Ta", 2.22, -6.67, -4.44], ["Ta", -4.42, -15.53, -2.23], ["Ta", -2.18, -13.31, -2.22], ["Ta", 0.02, -11.07, -2.22], ["Ta", 4.42, -6.67, -2.22], ["Ta", -2.18, -15.52, 0.0], ["Ta", 0.01, -13.31, -0.01], ["Ta", 2.23, -11.09, -0.01], ["Ta", 4.43, -8.88, -0.01], ["Ta", -2.2, -17.75, 2.21], ["Ta", 0.02, -15.52, 2.23], ["Ta", 2.23, -13.31, 2.22], ["Ta", 4.45, -11.1, 2.22], ["Ta", -6.64, -11.09, -4.44], ["Ta", -4.43, -8.87, -4.45], ["Ta", -2.21, -6.65, -4.45], ["Ta", 0.0, -4.45, -4.45], ["Ta", -4.42, -11.08, -2.22], ["Ta", -2.23, -8.87, -2.22], ["Ta", 0.01, -6.66, -2.21], ["Ta", 2.22, -4.44, -2.22], ["Ta", -4.42, -13.31, -0.02], ["Ta", -2.2, -11.09, 0.0], ["Ta", 0.02, -8.87, -0.01], ["Ta", 2.23, -6.66, -0.01], ["Ta", -4.42, -15.51, 2.23], ["Ta", -2.21, -13.3, 2.22], ["Ta", 0.01, -11.09, 2.22], ["Ta", 2.23, -8.86, 2.23], ["Ta", 4.45, -6.65, 2.24], ["Ta", -2.22, -15.52, 4.43], ["Ta", 0.01, -13.3, 4.44], ["Ta", 2.22, -11.1, 4.44], ["Ta", 4.46, -8.87, 4.44], ["Ta", -6.63, -8.87, -2.22], ["Ta", -4.42, -6.65, -2.22], ["Ta", -2.22, -4.43, -2.22], ["Ta", 0.0, -2.22, -2.22], ["Ta", -6.64, -11.08, -0.01], ["Ta", -4.43, -8.87, 0.01], ["Ta", -2.21, -6.65, 0.0], ["Ta", 0.01, -4.43, 0.0], ["Ta", -4.43, -11.1, 2.24], ["Ta", -2.21, -8.87, 2.22], ["Ta", 0.0, -6.65, 2.21], ["Ta", 2.23, -4.44, 2.22], ["Ta", -2.2, -11.1, 4.44], ["Ta", 0.01, -8.87, 4.44], ["Ta", -8.86, -8.85, 0.01], ["Ta", -6.65, -6.65, 0.0], ["Ta", -4.43, -4.43, 0.0], ["Ta", -2.21, -2.21, 0.01], ["Ta", 0.03, -22.17, -4.44], ["Ta", -6.65, -8.87, 2.22], ["W", -2.23, -17.73, -6.66], ["W", -4.43, -13.29, -8.88], ["W", -0.02, -15.52, -2.24], ["W", 0.0, -6.66, -6.66], ["W", 2.26, -8.88, -2.21], ["W", -4.4, -13.32, 4.43]]}, "run_times": ["relaxations with the learned potential PET-MAD, and not DFT, 4 runs (208 atoms): 30 to 46 s each on 4 vCPUs (AMD EPYC).", "PBEsol relaxation, in VASP, 4 runs (208 atoms): 468 to 2,998 s each on 32 vCPUs (AMD EPYC).", "r²SCAN single point with optical matrix elements, in VASP, 6 runs (208 atoms): 1,004 to 2,859 s each on 32 vCPUs (AMD EPYC, Intel Xeon).", "PBEsol single point with optical matrix elements, in VASP, 6 runs (208 atoms): 798 to 1,377 s each on 32 vCPUs (AMD EPYC).", "LDA single point with optical matrix elements, in VASP, 6 runs (208 atoms): 655 to 1,116 s each on 32 vCPUs (AMD EPYC)."]}